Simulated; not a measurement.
{"formula": "BaGdO3", "space_group": "Imma", "property": "Mössbauer parameters", "of": {"nucleus": "155Gd"}, "method": {"name": "r²SCAN", "program": "dft", "known_error": "In our tests its isomer shifts missed 17 measured ones by 0.02 mm/s on average, of a range of 0.7."}, "notes": ["The parameters are for atoms at rest. Velocities are for the γ ray of 86.5 keV. The coupling is eQVzz, for the ground level's tabulated quadrupole moment Q of +1270 mb (Stone, IAEA, INDC(NDS)-0833, 2021).", "The isomer shift is against a source in SmPd₃, from the density at the nucleus by a straight line that is fitted to the measured shifts of 17 sites. Thirteen of those sites are in closely related silicides, and none is in an oxide. In our tests on three metals, Vzz was 0.4 to 1.6 times the measured one.", "Spin–orbit coupling is left out, which can move the gradients at and beside Gd. In our tests it moved some heavy elements' by next to nothing, and Bi's in Bi₂Se₃ by over half.", "The gradients are those of the magnetic state, whose order, uneven filling of the orbitals or slight distortion can give a site a gradient or an asymmetry that the structure's symmetry forbids.", "The remaining notes are on the crystal's structure and ground state.", "Without a U, r²SCAN can turn an insulating oxide or halide with moments into a metal.", "r²SCAN can choose the wrong magnetic order in a metal."], "caution": "Some of these results are doubtful; see the notes after them.", "structure": {"cell": {"a": 6.159, "b": 8.713, "c": 6.236}, "sites": [["Ba", "4e", 0, 0.25, 0.4918], ["Gd", "4a", 0, 0, 0], ["O", "4e", 0, 0.25, 0.9237], ["O", "8g", 0.25, 0.0431, 0.25]], "relaxed_in": "r²SCAN", "starting_structure": "a guess, made by putting other elements into another crystal's structure, and relaxing or resizing it with learned potentials"}, "values": {"sites": {"Gd": {"isomer_shift_mm_per_s": 0.1, "quadrupole_coupling_mm_per_s": -1.66, "Vzz_1e21_V_per_m2": -3.77, "asymmetry": 0.36, "Vzz_axis": "at 47° to its shortest bond (to O)"}}}, "ground_state": {"method": "r²SCAN", "program": "dft", "energy_above_hull_meV_per_atom": 121, "magnetic_order": "ferromagnetic"}, "notes_on_the_results": {"notes": ["At Gd, a coarser mesh of k-points changes the quadrupole coupling by 0.08 mm/s.", "No hyperfine field is given, since in our tests at Eu and Gd its contact part was 3 to 8 times the whole measured field."]}, "run_times": {"this_property": ["r²SCAN single point with electric field gradients, 2 runs (10 atoms, spin-polarised): 51 s (1,152 k-points) and 76 s (13×13×13 k-mesh) on 16 vCPUs (AMD EPYC)."]}}